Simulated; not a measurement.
{"formula": "CsHI6", "space_group": "P-1", "property": "orbital make-up of the electronic states", "method": {"name": "r²SCAN+rVV10, with Löwdin's projections of the states", "program": "our DFT code", "known_error": "In our tests on 61 crystals, our DFT code and VASP agreed within 0.05 eV on a centre and 1 point on a share nine times in ten, but another choice of orbitals often changes a share by 10 to 60% of itself, and typically moves a centre by 0.1 eV, or by 0.3 for an early metal's d and 0.7 for a metal's p."}, "notes": ["Our DFT code projects the states on free atoms' orbitals, made orthogonal by Löwdin's method, and our own script averages over energy, so counts and shares are approximate.", "A shell's centre is the mean energy of the middle 80% of its filled states, over all its element's atoms, and its marks are the means around their 10% and 90% points. Its count includes its share of the bonds, so a formally empty shell has one too.", "Energies are from the valence-band top, and states are counted down to −12 eV, or −17 for Cs 5p and I 5p. A shell may have gaps between its marks, so its centre is a mean and needn't be a level. Weight in a distant band can pull a mark far out, and the centre too.", "The shares of the highest filled and the lowest empty state are means over any states that are degenerate with them. Those within 0.3 eV can differ, since a flatter band nearby can outweigh that state.", "The rest of the states lies in shells that aren't named, such as most elements' outer s, or in no orbital, as between the atoms. Most metals' empty p shells aren't projected on, so their neighbours' counts and shares take in part of that weight.", "The empty d shell of Cs isn't projected on, so the other atoms' shares take in part of that weight.", "These states are calculated without spin–orbit coupling, which would split Cs 5p and I 5p.", "The remaining notes are on the crystal's structure and ground state.", "The gap of a halide in r²SCAN+rVV10 is typically 25 to 35% too narrow, by our tests.", "With spin–orbit coupling a gap in r²SCAN+rVV10 is usually too narrow, so it needn't be nearer the real one than the gap without."], "values": {"filled_shells": {"Cs 5p": {"electrons_per_atom": 6.0, "centre_eV": -7.6, "lower_mark_eV": -7.6, "upper_mark_eV": -7.6}, "H 1s": {"electrons_per_atom": 0.7, "centre_eV": -4.95, "lower_mark_eV": -5.2, "upper_mark_eV": -4.5}, "I 5p": {"electrons_per_atom": 5.1, "centre_eV": -1.69, "lower_mark_eV": -4.2, "upper_mark_eV": -0.4}}, "shares_within_0.3_eV_of_the_valence_band_top_percent": {"I 5p": 99, "the rest": 1}, "shares_within_0.3_eV_of_the_conduction_band_bottom_percent": {"I 5p": 93, "the rest": 6}, "shares_of_the_highest_filled_state_percent": {"I 5p": 99, "the rest": 1}, "shares_of_the_lowest_empty_state_percent": {"I 5p": 92, "H 1s": 1, "the rest": 7}}, "structure": {"cell": {"a": 6.01, "b": 7.529, "c": 9.252, "alpha": 80.89, "beta": 71.71, "gamma": 66.39}, "sites": [["Cs", "1a", 0, 0, 0], ["H", "1b", 0, 0, 0.5], ["I", "2i", 0.0813, 0.1876, 0.5671], ["I", "2i", 0.2511, 0.2641, 0.2249], ["I", "2i", 0.3816, 0.3351, 0.905]], "relaxed_in": "r²SCAN+rVV10", "starting_structure": "a calculated one from the Alexandria database"}, "ground_state": {"method": "r²SCAN+rVV10", "program": "our DFT code", "energy_above_hull_meV_per_atom": 59, "magnetic_order": "none"}, "notes_on_the_results": {"notes": ["The highest energy at which Cs 5p holds most of the states is −7.51 eV, and the next band begins 2.45 eV above that."]}, "run_times": {"this_property": ["Our DFT code, r²SCAN+rVV10 single point with density of states (8 atoms, 60 k-points, 616-point k-mesh for the density of states): 77 s on 16 vCPUs (Intel Xeon)."]}}